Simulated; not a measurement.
{"formula": "CsPr2Ag3Te5", "space_group": "Cmcm", "property": "phonon spectrum", "method": {"name": "harmonic phonons by finite displacements in r²SCAN+rVV10", "program": "Our DFT code for the forces and phonopy 4.13 for the interpolation, with our own scripts for the force constants and sums", "known_error": "In our tests of r²SCAN on insulators without moments, the highest optical frequency at Γ, without any longitudinal shift, was typically 1.3% from the measured one (91 crystals) and the entropy at 298 K 1.2% (62), with nine in ten within about 6 and 4%, but one soft polar mode was 30% too low."}, "notes": ["The force constants are from frozen waves at 6 distinct wavevectors, on a superlattice that is at least 9 Å across.", "The LO–TO splitting is from Born charges and ε∞ found by perturbation theory in our DFT code with r²SCAN.", "The optical frequencies at Γ are without the shift of the longitudinal modes.", "On a superlattice under 10 Å across the displacements may be off by 5% or more, since it has few of the long waves on which they rest.", "The sums over the modes are given whether or not the crystal survives to each temperature, and leave out anharmonicity and thermal expansion.", "The sums also lack the part of the 4f electrons that are held in the core.", "An instability between the calculated wavevectors could be missed, as could a weak one to a uniform strain.", "The Debye temperature is that of a Debye spectrum with the same mean frequency, and can lie far from the usual one, which rests on the sound waves.", "The dispersion's lines are in the reciprocal axes of the conventional cell, and run from Γ up to the wave that doubles the primitive cell. A point with * is interpolated, which is least sure for the lowest branches, and can make a real mode imaginary. At ζ = 0 the longitudinal modes have their shift for that direction. On a superlattice under 10 Å across, a low mode with * can be off by half or more, as one was in our test of HfVGe.", "Wavevectors q are in the reciprocal axes of the conventional cell. After ≡ comes the shortest equivalent one.", "Our tests of these vibrations against measurement had no crystal with a partly filled 4f shell in the core.", "The values leave out spin–orbit coupling.", "The remaining notes are on the crystal's structure and ground state.", "Pr is calculated as trivalent, with its 4f electrons held in the core, so their moment and levels are left out. Its PAW file is pslibrary's, regenerated with an added f projector that was set by agreement with VASP.", "r²SCAN+rVV10 puts Cu's and Ag's filled d levels too high, so such a compound's gap is typically 0.6 to 1.1 eV too narrow, and can close.", "With spin–orbit coupling a gap in r²SCAN+rVV10 is usually too narrow, so it needn't be nearer the real one than the gap without.", "The ground state's values with spin–orbit coupling are our DFT code's without it, plus the changes that VASP finds in r²SCAN, since our DFT code can't add it with our PAW files that hold 4f electrons in the core."], "caution": "The crystal's structure or ground state is in some doubt; see the notes after the results.", "structure": {"cell": {"a": 4.633, "b": 16.144, "c": 18.944}, "sites": [["Cs", "4c", 0, 0.0584, 0.25], ["Ag", "4c", 0, 0.3395, 0.25], ["Ag", "8f", 0, 0.4144, 0.5269], ["Pr", "8f", 0, 0.1909, 0.5934], ["Te", "4c", 0, 0.7442, 0.25], ["Te", "8f", 0, 0.17, 0.0732], ["Te", "8f", 0, 0.4419, 0.1212]], "relaxed_in": "r²SCAN+rVV10", "starting_structure": "a measured one from the Crystallography Open Database"}, "values": {"has_imaginary_modes": false, "highest_frequency_cm-1": 163, "optical_frequencies_at_gamma_cm-1": [24, 25, 30, 33, 38, 41, 42, 43, 44, 44, 51, 52, 53, 53, 54, 55, 59, 61, 62, 62, 64, 66, 66, 67, 69, 70, 74, 74, 76, 80, 81, 83, 86, 102, 103, 103, 104, 106, 108, 113, 114, 117, 118, 119, 120, 123, 124, 125, 126, 127, 127, 127, 128, 128, 132, 134, 136, 138, 138, 142, 144, 152, 157], "highest_longitudinal_frequency_at_gamma_cm-1": 163, "frequencies_at_zone_boundary_cm-1": {"q = (0, 0, 1/2)": [14, 14, 15, 15, 27, 27, 37, 37, 38, 38, 44, 44, 47, 47, 53, 53, 55, 55, 57, 57, 60, 60, 62, 62, 65, 65, 68, 68, 71, 71, 78, 78, 81, 81, 86, 86, 102, 102, 104, 104, 107, 107, 114, 114, 116, 116, 121, 121, 123, 123, 126, 126, 127, 127, 128, 128, 135, 135, 136, 136, 138, 138, 146, 146, 161, 161], "q = (1, 0, 0) ≡ (0, 1, 0)": [22, 27, 28, 31, 31, 35, 37, 37, 37, 40, 43, 45, 45, 47, 53, 54, 55, 58, 60, 60, 61, 61, 63, 64, 66, 66, 68, 69, 70, 73, 74, 78, 80, 83, 87, 91, 101, 102, 102, 103, 103, 103, 106, 111, 114, 116, 119, 120, 123, 125, 126, 127, 127, 127, 128, 129, 133, 133, 138, 138, 138, 144, 147, 153, 153, 155], "q = (1, 0, 1/2) ≡ (0, 1, 1/2)": [25, 25, 28, 28, 32, 32, 37, 37, 42, 42, 42, 42, 47, 47, 54, 54, 55, 55, 60, 60, 61, 61, 65, 65, 65, 65, 66, 66, 70, 70, 76, 76, 83, 83, 89, 89, 102, 102, 102, 102, 103, 103, 109, 109, 115, 115, 120, 120, 122, 122, 127, 127, 127, 127, 129, 129, 137, 137, 138, 138, 140, 140, 148, 148, 155, 155], "q = (1/2, 1/2, 0)": [34, 35, 36, 40, 42, 44, 45, 46, 47, 48, 50, 52, 56, 56, 57, 58, 58, 58, 60, 61, 62, 62, 63, 66, 67, 69, 70, 72, 78, 78, 80, 81, 89, 92, 92, 95, 103, 105, 107, 108, 109, 111, 111, 111, 116, 118, 121, 123, 123, 124, 125, 125, 129, 130, 132, 132, 134, 134, 134, 136, 138, 140, 142, 145, 145, 148], "q = (1/2, 1/2, 1/2)": [35, 35, 37, 37, 43, 43, 47, 47, 50, 50, 51, 51, 54, 54, 58, 58, 60, 60, 61, 61, 62, 62, 63, 63, 64, 64, 72, 72, 78, 78, 83, 83, 90, 90, 93, 93, 105, 105, 108, 108, 108, 108, 112, 112, 117, 117, 121, 121, 122, 122, 126, 126, 130, 130, 132, 132, 134, 134, 136, 136, 140, 140, 141, 141, 148, 148]}, "dispersion_cm-1": {"(ζ, 0, 0)": {"ζ = 0": [0, 0, 0, 24, 25, 30, 33, 38, 41, 42, 43, 44, 44, 51, 52, 53, 53, 54, 55, 59, 61, 62, 62, 64, 66, 66, 67, 69, 70, 74, 74, 76, 80, 81, 83, 86, 102, 103, 103, 106, 108, 113, 114, 115, 117, 118, 119, 121, 123, 124, 125, 126, 127, 127, 128, 128, 132, 134, 136, 137, 138, 142, 145, 152, 154, 157], "ζ = 1/2*": [34, 35, 38, 41, 41, 43, 45, 46, 47, 47, 49, 50, 54, 56, 58, 59, 59, 59, 60, 60, 62, 63, 64, 66, 67, 69, 70, 72, 78, 79, 80, 81, 89, 92, 92, 95, 103, 105, 107, 108, 109, 110, 111, 113, 116, 118, 121, 122, 123, 124, 125, 125, 129, 130, 132, 132, 134, 134, 134, 136, 138, 141, 142, 145, 145, 148], "ζ = 1": [22, 27, 28, 31, 31, 35, 37, 37, 37, 40, 43, 45, 45, 47, 53, 54, 55, 58, 60, 60, 61, 61, 63, 64, 66, 66, 68, 69, 70, 73, 74, 78, 80, 83, 87, 91, 101, 102, 102, 103, 103, 103, 106, 111, 114, 116, 119, 120, 123, 125, 126, 127, 127, 127, 128, 129, 133, 133, 138, 138, 138, 144, 147, 153, 153, 155]}, "(0, ζ, 0)": {"ζ = 0": [0, 0, 0, 24, 25, 30, 33, 38, 41, 42, 43, 44, 44, 51, 53, 53, 53, 54, 55, 59, 61, 62, 62, 64, 66, 66, 67, 69, 70, 74, 76, 80, 81, 81, 83, 86, 102, 103, 103, 104, 107, 108, 113, 114, 117, 118, 119, 121, 124, 125, 126, 126, 127, 127, 127, 128, 128, 132, 134, 138, 138, 142, 145, 151, 153, 157], "ζ = 1/2*": [16, 17, 26, 26, 29, 30, 34, 39, 41, 41, 42, 43, 45, 50, 52, 53, 54, 54, 58, 58, 59, 61, 62, 64, 66, 67, 68, 70, 70, 74, 76, 79, 81, 82, 85, 87, 102, 103, 103, 103, 104, 104, 110, 112, 116, 116, 118, 120, 124, 126, 126, 127, 127, 127, 128, 128, 132, 133, 136, 138, 138, 143, 149, 149, 154, 155], "ζ = 1": [22, 27, 28, 31, 31, 35, 37, 37, 37, 40, 43, 45, 45, 47, 53, 54, 55, 58, 60, 60, 61, 61, 63, 64, 66, 66, 68, 69, 70, 73, 74, 78, 80, 83, 87, 91, 101, 102, 102, 103, 103, 103, 106, 111, 114, 116, 119, 120, 123, 125, 126, 127, 127, 127, 128, 129, 133, 133, 138, 138, 138, 144, 147, 153, 153, 155]}, "(0, 0, ζ)": {"ζ = 0": [0, 0, 0, 24, 25, 30, 33, 38, 41, 42, 43, 44, 44, 51, 52, 53, 53, 54, 55, 59, 61, 62, 62, 64, 66, 66, 67, 70, 70, 74, 74, 78, 80, 81, 83, 86, 102, 103, 103, 104, 106, 109, 113, 114, 117, 118, 120, 121, 123, 124, 125, 127, 127, 127, 128, 128, 132, 134, 136, 138, 138, 138, 142, 152, 157, 163], "ζ = 1/4*": [7, 8, 14, 21, 21, 33, 35, 35, 39, 41, 43, 44, 44, 50, 53, 53, 54, 54, 55, 59, 60, 60, 61, 64, 66, 66, 68, 69, 70, 73, 76, 78, 80, 81, 85, 87, 102, 103, 103, 104, 107, 108, 113, 114, 116, 117, 121, 121, 123, 124, 125, 126, 127, 127, 128, 128, 133, 135, 136, 137, 138, 138, 143, 150, 159, 163], "ζ = 1/2": [14, 14, 15, 15, 27, 27, 37, 37, 38, 38, 44, 44, 47, 47, 53, 53, 55, 55, 57, 57, 60, 60, 62, 62, 65, 65, 68, 68, 71, 71, 78, 78, 81, 81, 86, 86, 102, 102, 104, 104, 107, 107, 114, 114, 116, 116, 121, 121, 123, 123, 126, 126, 127, 127, 128, 128, 135, 135, 136, 136, 138, 138, 146, 146, 161, 161]}}, "density_of_states": {"bin_width_cm-1": 10, "percent_of_modes": [0, 0, 2, 6, 11, 10, 12, 7, 6, 3, 6, 9, 13, 10, 5, 2, 0]}, "mean_frequency_cm-1": 89, "mean_frequency_by_element_cm-1": {"Cs": 60, "Ag": 74, "Pr": 96, "Te": 101}, "debye_temperature_of_the_mean_frequency_K": 170, "widest_gap_cm-1": 0, "zero_point_energy_meV_per_atom": 16.5, "vibrational_free_energy_meV_per_atom": {"50 K": 15, "100 K": 6, "200 K": -27, "298 K": -73, "600 K": -255, "1000 K": -558}, "vibrational_entropy_J_per_K_mol_atoms": {"50 K": 10.3, "100 K": 23.2, "200 K": 39.2, "298 K": 48.9, "600 K": 66.1, "1000 K": 78.8}, "isochoric_heat_capacity_J_per_K_mol_atoms": {"50 K": 15.0, "100 K": 21.5, "200 K": 24.0, "298 K": 24.5, "600 K": 24.8, "1000 K": 24.9}, "isochoric_specific_heat_at_298_K_J_per_g_K": 0.196, "mean_on_site_force_constant_N_per_m": {"Cs": 31, "Ag": 42, "Pr": 88, "Te": 86}, "rms_displacement_along_one_axis_at_298_K_Å": {"Cs": 0.14, "Ag": 0.149, "Pr": 0.109, "Te": 0.11}, "rms_displacement_along_one_axis_at_0_K_Å": {"Cs": 0.048, "Ag": 0.051, "Pr": 0.039, "Te": 0.04}, "rms_displacement_by_axis_at_298_K_Å": {"Cs": {"a": 0.145, "b": 0.141, "c": 0.134}, "Ag": {"a": 0.139, "b": 0.15, "c": 0.157}, "Pr": {"a": 0.104, "b": 0.118, "c": 0.104}, "Te": {"a": 0.11, "b": 0.112, "c": 0.108}}}, "ground_state": {"method": "r²SCAN+rVV10", "program": "our DFT code", "energy_above_hull_meV_per_atom": 0, "magnetic_order_without_4f_moments": "none"}, "notes_on_the_results": {"notes": ["The zone's boundary is listed only where a wave doubles the cell. The softest mode there has 46% of its kinetic energy on Te, 24% on Ag and 21% on Pr, and moves the atoms mostly along a.", "The spectrum has no gap wider than 6 cm⁻¹.", "The remaining notes are on the crystal's structure and ground state.", "The ground state's band edges weren't searched for again with spin–orbit coupling, so its gap with that may be too wide."]}, "run_times": {"this_property": ["Our DFT code, r²SCAN+rVV10 single point, 91 runs: from 26 s (22 atoms, 56 k-points) to 4.1 min (44 atoms, 28 k-points) on 16 vCPUs, summing to 2.7 h.", "Our DFT code, r²SCAN DFPT permittivity and Born charges with their ground state (22 atoms, 40 k-points, 144-point k-mesh for the field's response in a reduced basis): 20 min on 16 vCPUs (AMD EPYC).", "phonopy, phonon spectrum and thermal properties from given force constants (22 atoms): 8 s on 4 vCPUs (Intel Xeon).", "phonopy, phonon density of states from given force constants (22 atoms): 3 s on 4 vCPUs (Intel Xeon).", "phonopy, phonon dispersion from given force constants (22 atoms): 2 s on 4 vCPUs (Intel Xeon).", "Together these used 49 vCPU-hours."]}}